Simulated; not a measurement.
{"formula": "C11H8O4", "space_group": "P-1", "property": "band gap", "method": {"name": "HSE06, without phonons or spin–orbit coupling, but for the values that name the coupling", "program": "dft", "known_error": ""}, "notes": ["HSE06's band edges were sought on its k-mesh, at points where the ground state's bands lie at or near their edges, and where its own levels pointed to a narrower gap. So a place that symmetry doesn't fix is usually taken from those bands, and is only rough.", "Coordinates of k are in the reciprocal axes of the conventional cell."], "values": {"band_gap_eV": 3.16, "gap_type": "indirect", "valence_top_at": "zone-boundary point k = (0.5, 0, 0)", "conduction_bottom_at": "Γ", "least_direct_gap_eV": 3.44, "least_direct_gap_at": "near k = (−0.01, 0.22, 0.04)", "band_gap_with_spin_orbit_eV": 3.16}, "structure": {"cell": {"a": 3.776, "b": 9.553, "c": 12.932, "alpha": 110.91, "beta": 91.16, "gamma": 93.71}, "sites": [["C", "2i", 0.0055, 0.1616, 0.2601], ["C", "2i", 0.0405, 0.7816, 0.5295], ["C", "2i", 0.124, 0.8767, 0.6473], ["C", "2i", 0.2433, 0.4372, 0.6011], ["C", "2i", 0.2945, 0.661, 0.0937], ["C", "2i", 0.313, 0.0678, 0.8639], ["C", "2i", 0.3314, 0.0068, 0.6664], ["C", "2i", 0.3687, 0.7549, 0.202], ["C", "2i", 0.3943, 0.1601, 0.9732], ["C", "2i", 0.4105, 0.7042, 0.0066], ["C", "2i", 0.4294, 0.1074, 0.775], ["H", "2i", 0.0006, 0.481, 0.6397], ["H", "2i", 0.1423, 0.5546, 0.0766], ["H", "2i", 0.2714, 0.7268, 0.271], ["H", "2i", 0.2983, 0.1276, 0.0402], ["H", "2i", 0.3482, 0.6315, 0.9212], ["H", "2i", 0.364, 0.3722, 0.6446], ["H", "2i", 0.4263, 0.5289, 0.5997], ["H", "2i", 0.4211, 0.0347, 0.5965], ["O", "2i", 0.1122, 0.9374, 0.845], ["O", "2i", 0.1555, 0.8157, 0.4536], ["O", "2i", 0.1665, 0.343, 0.4863], ["O", "2i", 0.2057, 0.2662, 0.2616]], "relaxed_in": "r²SCAN+rVV10", "starting_structure": "a measured one from the Crystallography Open Database"}, "ground_state": {"method": "r²SCAN+rVV10", "program": "dft", "energy_above_hull_meV_per_atom": 243, "band_gap_eV": 2.47, "magnetic_order": "none"}, "notes_on_the_results": {"notes": ["Spin–orbit coupling doesn't change the gap in r²SCAN on this structure, and so is taken not to change HSE06's.", "The remaining notes are on the crystal's structure and ground state.", "Its volume ends 6% smaller than in the measured structure from which it began. The calculation leaves out thermal and zero-point expansion."]}, "run_times": {"this_property": ["HSE06 single point with band energies (46 atoms, 30 k-points, bands at 9 k-points): 18 s on 32 vCPUs (AMD EPYC).", "r²SCAN single point, 2 runs (46 atoms): 12 s (30 k-points) and 16 s (108 k-points) on 16 vCPUs (Intel Xeon).", "r²SCAN single point with band energies, 3 runs (46 atoms, 30 k-points): from 19 s (bands at 81 k-points) to 50 s (bands at 122 k-points) on 16 vCPUs (Intel Xeon), summing to 90 s.", "r²SCAN+SOC single point with band energies (46 atoms, 30 k-points, with a search for the band edges over many further k-points): 78 s on 16 vCPUs (Intel Xeon).", "Together these used 62 vCPU-minutes.", "Of these, the runs added for a study of the band edges with spin–orbit coupling (methods run: r²SCAN, r²SCAN+SOC) used 52 vCPU-minutes.", "A calculation may also rest on runs that weren't added for it."]}}